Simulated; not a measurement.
{"formula": "MgRhF6", "space_group": "P312", "property": "infrared spectrum", "method": {"name": "r²SCAN, from the harmonic vibrations at Γ and the Born charges, with those charges from Berry phases, and with the electronic permittivity in HSE06", "program": "dft", "known_error": "In our tests of r²SCAN on 200 measured infrared and Raman lines of 41 crystals, half of the frequencies were within 1.6% and nine in ten within 7%, soft ones worst, but no intensity was compared with a measurement; none of those tests was on a magnet."}, "notes": ["In our tests HSE06's electronic permittivity was 5% below the measured one in MnO, and 7 to 25% below PBEsol+U's in four oxides.", "By symmetry, the optical modes are 3A1, seen in Raman spectra alone; 4A2, seen in infrared spectra alone; and 7E, seen in both Raman and infrared spectra.", "Only a few kinds of bond are examined in naming a mode's motion, so it may also stretch others.", "The lines are at their harmonic, transverse frequencies. Stability away from Γ wasn't calculated. Intensities are areas, averaged over directions and for a mole of the formula as it's written. A relative one has the largest as 100, and is null where symmetry forbids the line. Brackets give the direction of the field that is absorbed. Only the main shares of the kinetic energy are given.", "The remaining notes are on the crystal's structure and ground state.", "r²SCAN can choose the wrong magnetic order, or give one to a crystal that really has none."], "caution": "The crystal's structure or ground state is in some doubt; see the notes after the results.", "values": {"infrared_active_lines": 11, "strongest_line_cm-1": 560, "its_intensity_km_per_mol": 1050, "total_intensity_km_per_mol": 2574, "highest_polar_longitudinal_frequency_cm-1": 684, "lines": [{"frequency_cm-1": 138, "symmetry": "E (⊥ c)", "relative_intensity": 0, "raman_active": true, "kinetic_energy": "F 94%"}, {"frequency_cm-1": 181, "symmetry": "A2 (∥ c)", "relative_intensity": 4, "raman_active": false, "kinetic_energy": "F 80%, Mg 19%"}, {"frequency_cm-1": 193, "symmetry": "E (⊥ c)", "relative_intensity": 0, "raman_active": true, "kinetic_energy": "F 97%"}, {"frequency_cm-1": 248, "symmetry": "E (⊥ c)", "relative_intensity": 14, "raman_active": true, "kinetic_energy": "F 75%, Mg 25%"}, {"frequency_cm-1": 258, "symmetry": "A2 (∥ c)", "relative_intensity": 6, "raman_active": false, "kinetic_energy": "F 78%, Rh 21%"}, {"frequency_cm-1": 285, "symmetry": "A1", "relative_intensity": null, "raman_active": true, "kinetic_energy": "F 100%"}, {"frequency_cm-1": 306, "symmetry": "E (⊥ c)", "relative_intensity": 0, "raman_active": true, "kinetic_energy": "F 66%, Rh 23%"}, {"frequency_cm-1": 333, "symmetry": "A1", "relative_intensity": null, "raman_active": true, "kinetic_energy": "F 100%"}, {"frequency_cm-1": 350, "symmetry": "E (⊥ c)", "relative_intensity": 40, "raman_active": true, "kinetic_energy": "F 60%, Mg 40%", "motion": "stretches Mg–F"}, {"frequency_cm-1": 374, "symmetry": "A2 (∥ c)", "relative_intensity": 30, "raman_active": false, "kinetic_energy": "Mg 70%, F 24%", "motion": "stretches Mg–F"}, {"frequency_cm-1": 388, "symmetry": "E (⊥ c)", "relative_intensity": 1, "raman_active": true, "kinetic_energy": "F 91%", "motion": "stretches Rh–F"}, {"frequency_cm-1": 560, "symmetry": "E (⊥ c)", "relative_intensity": 100, "raman_active": true, "kinetic_energy": "F 71%, Rh 29%", "motion": "stretches Rh–F"}, {"frequency_cm-1": 577, "symmetry": "A2 (∥ c)", "relative_intensity": 48, "raman_active": false, "kinetic_energy": "F 71%, Rh 29%", "motion": "stretches Rh–F"}, {"frequency_cm-1": 614, "symmetry": "A1", "relative_intensity": null, "raman_active": true, "kinetic_energy": "F 100%", "motion": "stretches Rh–F"}]}, "structure": {"cell": {"a": 4.826, "c": 4.605}, "sites": [["Mg", "1a", 0, 0, 0], ["Rh", "1d", "1/3", "2/3", 0.5], ["F", "6l", 0.0154, 0.344, 0.2537]], "relaxed_in": "r²SCAN", "starting_structure": "a calculated one from the Alexandria database"}, "ground_state": {"method": "r²SCAN", "program": "dft", "energy_above_hull_meV_per_atom": 15, "magnetic_order": "antiferromagnetic"}, "notes_on_the_results": {"notes": ["The Born charges, as means over directions and each element's atoms, are 2.57 for Mg, 3.56 for Rh and −1.02 for F. A line's dipole needn't follow from the mean Born charges, since their principal values run from −2.01 to −0.49 for F.", "The remaining notes are on the crystal's structure and ground state.", "The crystal lies 15 meV per atom above another structure of this formula, one from the Materials Project in space group R-3.", "Without a U, the gap in r²SCAN of a compound with moments on an open d shell can be several times too narrow.", "The ground state leaves out spin–orbit coupling, which is strong on Rh, and can change or remove the moments, and with them the order and any gap."]}, "run_times": {"this_property": ["r²SCAN finite-difference Γ-point phonons with their ground state (16 atoms, 256 k-points, spin-polarised): 9.4 min on 16 vCPUs (Intel Xeon).", "r²SCAN single point with Berry-phase polarisation, 9 runs (16 atoms, 256 k-points, spin-polarised): 12 to 69 s each on 16 vCPUs (Intel Xeon), summing to 7.4 min.", "HSE06 single point (16 atoms, 48 k-points, spin-polarised): 28 s on 16 vCPUs (Intel Xeon).", "HSE06 DFPT permittivity and Born charges with their ground state (16 atoms, 48 k-points, further k-points of its own for the field's response, spin-polarised): 3.5 min on 32 vCPUs (Intel Xeon).", "Together these used 6.5 vCPU-hours."]}}